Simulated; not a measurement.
{"formula": "ScZrGa3", "space_group": "Cmcm", "property": "Bader charges", "method": {"name": "r²SCAN, with Bader's analysis of the density", "program": "our DFT code", "known_error": "In our tests on over 100 crystals, our DFT code's and VASP's mean charges of an element differed by 0.01 e in the median, and by about 0.3 e at most, in perchlorates, where our DFT code's match a calculation with all the electrons."}, "notes": ["Sites are numbered by element in the order of the structure's list, and are given only where an element's atoms differ by 0.05 e or more.", "A Bader charge is not an oxidation state: in a salt it's usually smaller, and in an alloy it also counts how the atoms share the space.", "Our own script averages the atoms' charges, and gives any maximum of the density on a bond between two like atoms of a non-metal or metalloid to those atoms.", "Electrons between the atoms, as in an electride, count as an atom's unless the density has a maximum there."], "structure": {"cell": {"a": 3.421, "b": 25.492, "c": 4.176}, "sites": [["Sc", "4c", 0, 0.0738, 0.25], ["Zr", "4c", 0, 0.7879, 0.25], ["Ga", "4c", 0, 0.38, 0.25], ["Ga", "4c", 0, 0.4756, 0.25], ["Ga", "4c", 0, 0.6759, 0.25]], "relaxed_in": "r²SCAN", "starting_structure": "a calculated one from the Alexandria database"}, "values": {"mean_charges_e": {"Sc": 1.45, "Zr": 1.12, "Ga": -0.86}, "charges_of_unlike_sites_e": {"Ga1": -0.83, "Ga2": -0.71, "Ga3": -1.03}, "mean_basin_volumes_Å3": {"Sc": 12.2, "Zr": 17.0, "Ga": 20.6}}, "ground_state": {"method": "r²SCAN", "program": "our DFT code", "energy_above_hull_meV_per_atom": 46, "magnetic_order": "none"}, "run_times": {"this_property": ["Our DFT code, r²SCAN single point with Bader charges (10 atoms, 540 k-points): 41 s on 4 vCPUs (AMD EPYC)."]}}